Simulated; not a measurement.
{"material": "Mn₂Ga₅ on Ge(111)", "family": "metallic compounds on silicon and germanium", "design": {"semiconductor": "Ge", "face": "(111)", "contact": "Mn2Ga5"}, "method": "Our DFT code. The contact is strained by up to 7% to fit the semiconductor's face, in up to eight orientations. For each, the learned potential PET-MAD searches where the two crystals end and how their outer atoms lie. Cells are ranked by its interface energy plus its energy for straining 1 nm of the contact. The lowest four, of those within 0.4 J/m² of the lowest, are relaxed in r²SCAN with PAW at 480 eV. Each alternates semiconductor and contact, with no vacuum and two interfaces, which are searched separately. Unless the face is polar, its barrier is the mean of the two. The electrostatic potential in the semiconductor's middle places the bulk's HSE06 band edges against r²SCAN's Fermi level, and the result is the mean over the cells. A cell's k-mesh is shifted to leave out the zone's centre and its other high-symmetry points, so that r²SCAN's narrow gap holds the Fermi level back less. VASP supplied the edges' small steps from the k-mesh to the true extrema, and the valence edge's rise by spin–orbit coupling.", "check_against_measurements": {"summary": "This method failed its comparison with measurements on such contacts. Against published barriers of 12 compound contacts on Si and Ge, half of them sputtered nitrides and most with one reading, it was 0.30 eV off (root mean square). The difference between two contacts was 0.36 eV off, which is worse than the 0.26 eV of predicting none, and had the right sign in only 7 of 18 pairs that differ by 0.2 eV or more. Three of the nitrides, including the worst miss, had an amorphous layer at the interface, which the calculation lacks, but it fails without them too. SiGe and interface energies are unchecked. So these values are this method's, and aren't known to be a real contact's.", "properties": {}}, "known_limit": "In the comparison with measurements, six of the seven contacts on Ge whose electron barriers were calculated under 0.35 eV measure 0.49 to 0.60 eV. So a low calculated electron barrier on Ge, or a high one for holes, is probably not a real contact's.", "no_result": "1 of its 1 cells gave no result, as their electrons didn't reach self-consistency, their distances or energies were impossible, or their runs were lost.", "run_times": ["structure search with the learned potential PET-MAD (221 atoms): 1,305 s on 16 vCPUs (AMD EPYC)."]}